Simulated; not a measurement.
{"case": "Bi in place of Si at the interface of NiSi₂(110) on Si(110)", "method": "The results below are calculated by density functional theory, and not measured. Each follows the name of its functional. The learned potential PET-MAD relaxed 172 starting structures. From its lowest, undistorted sites and displacements of the best, r²SCAN in our DFT code (PAW, 500 eV, Gaussian smearing of 0.1 eV) relaxed 19 to 0.02 eV/Å on a shifted 3×3 k-mesh, and gave the listed sites' values on 6×5. The slab has a dipole correction. Its two ends are held, at the distance that PET-MAD's relaxation or else the clean cell gave, unless r²SCAN's stress across it was over 0.3 GPa and so reset that. HSE06, also in our DFT code, ran on the whole cell at r²SCAN's structures. Its value is its difference from r²SCAN on 4×3, added to r²SCAN's. Taking that on 3×3 instead moves the energies and shifts that are given by up to 0.02 eV. For 4 of HSE06's sites our DFT code warned that a state with a gap or unpaired electrons might lie lower, which wasn't pursued. Band edges are the bulk crystal's in the same functional, placed in the cell by the potential at its atoms. For the lower density, only each region's lowest site, and any undistorted rival of a distorted one, were relaxed again by r²SCAN in a wider cell, with spin where they had it and values on 3×3. The meshes leave a change of under about 0.03 eV between the densities unresolved. A site has spin only where a moment is given. Nothing has spin–orbit coupling.", "check_against_measurements": "This method failed its check against measurements: r²SCAN missed 14 segregation and partition energies at silicides and germanides by 0.46 eV (root mean square), against 0.28 eV for guessing zero, though nearly all of those rest on one study each and about half weren't at equilibrium. Its shifts at the lowest site missed 22 measured changes in the effective barrier, mostly at unknown densities of dopant, by 0.26 eV, against 0.29 eV for guessing no change, and had the right sign for only 11 of the 15 that were 0.1 eV or more. No measurement tested the segregation energy from the semiconductor's interior, which site is lowest, the barriers themselves, or any value in HSE06 or at the lower density.", "numerical_checks": "In 24 cases at contacts, r²SCAN single points in VASP came within 0.08 eV of our DFT code's for one segregation energy each and any shift, and a finer k-mesh moved those by up to 0.04 eV. A longer search found no lower site for that energy but for a form of Se in Si that only a dense sheet can take. A slab thinner by a fifth moved four dopants' energies at one contact by up to 0.07 eV from the semiconductor's interior and 0.13 eV from the metal's.", "limits": "This is one ordered interface at 0 K, with one dopant atom in each cell. It has no steps, dislocations, vacancies, clusters or second phases, which can dominate a real sample, and nothing tests whether so much of the dopant would dissolve.", "interface": "Calculated figures here are r²SCAN's, unless another method is named. NiSi₂ (fluorite type, space group Fm-3m, with a = 5.39 Å before straining) is laid with its (110) face on Si(110), and its [0 0 1] direction along the semiconductor's [0 0 1]. The semiconductor has r²SCAN's own lattice, and the contact is strained to fit it, by +1.1% both along that direction and across it. That leaves it under a mean tension of 2.0 GPa, which a relaxed film lacks. That stress lowers a dopant's energy inside the contact by about 0.06 eV for each 5 Å³ that it adds, and does the opposite for one that shrinks the crystal. The Si ends in a plane of 6 Si. The next plane has 6 Si and 3 Ni, and the one over it 6 Si and 3 Ni. The bonds from the semiconductor to the contact, up to 1.2 times the sum of the covalent radii, are 6 Si–Si of 2.37 to 2.61 Å and 3 Si–Ni of 2.37 Å. The slab has 29 Å of the semiconductor under 15 Å of the contact. The contact's far face is held on the strained crystal's sites, and is bare. Hydrogen closes every bond of the semiconductor's far face. The learned potential PET-MAD searched over where each crystal ends and how the two lie, with single atoms of Ni and Si added or removed, and r²SCAN relaxed 10 of its lowest structures. The lowest of those was taken. Short anneals with that potential then found no lower arrangement of the same atoms. The search may have missed a lower structure, and kept only abrupt ones, so any mixing or further reaction of the two crystals is left out. The structure wasn't compared with a measured one.", "definitions": "The segregation energy is that of the cell with Bi on the lowest site found at the interface, less that with it on the lowest found in one side's interior, both in place of Si. It is negative where the dopant prefers the interface, which reaches from about 5.1 Å under the boundary to 3.8 Å over it. The boundary is the height at which Si, below, meets NiSi₂. The energies in sites count from that lowest site at the interface. Every cell is neutral and has one dopant, so in an interior too the dopants form a sheet. Its carriers can pass to the other side, 1 to 2 nm away, so that reference isn't a bulk crystal's at a set Fermi level. The shift is the doped cell's barrier for electrons less the clean cell's, from the electrostatic potential at the deep atoms of each side, so that it includes any band bending in the first 1 to 2 nm. The barrier for holes changes by as much the other way. A barrier lies between the Fermi level and a band edge of bulk Si, and is negative where the Fermi level is in that band. Bi was also tried in place of Ni or as an interstitial, with DFT only where the potential put that near the lowest. Sites that replace different atoms are compared at the chemical potentials that the crystals Si and NiSi₂ set.", "warnings": ["Some of these results are doubtful; see the notes after them."], "dopant_density_in_1e14_per_cm2": 1.59, "segregation_energy_eV": {"from the interior of Si": {"r2SCAN": -0.55, "HSE06": -0.68}, "from the interior of NiSi₂": {"r2SCAN": -1.7, "HSE06": -1.51}}, "electron_barrier_shift_eV": {"r2SCAN": -0.09, "HSE06": -0.1}, "lowest_site_at_the_interface": {"relaxed_in": "r2SCAN", "place": "the first atomic layer of Si", "sort": "in place of Si", "height_over_the_boundary_A": -1.2, "neighbours": "3 Si at 2.64 to 2.68 Å and 1 Ni at 2.65 Å", "replaces_atom": 90}, "partition_energy_eV": {"inside NiSi₂ less inside Si": {"r2SCAN": 1.15, "HSE06": 0.83}}, "barriers_eV": {"r2SCAN": {"clean": {"for electrons": 0.33, "for holes": 0.45}, "doped": {"for electrons": 0.24, "for holes": 0.54}}, "HSE06": {"clean": {"for electrons": 0.46, "for holes": 0.69}, "doped": {"for electrons": 0.36, "for holes": 0.79}}}, "at_a_lower_density_in_r2SCAN": {"dopant_density_in_1e14_per_cm2": 0.8, "segregation_energy_eV": {"from the interior of Si": -0.51, "from the interior of NiSi₂": -1.59}, "electron_barrier_shift_eV": -0.06, "neighbours_at_the_interface": "3 Si at 2.63 to 2.67 Å and 1 Ni at 2.65 Å"}, "sites": [{"relaxed_in": "r2SCAN", "place": "the interior of Si", "sort": "in place of Si", "height_over_the_boundary_A": -16.4, "neighbours": "4 Si at 2.63 to 2.65 Å", "replaces_atom": 45, "counts_as_the_interface": false, "energy_eV": {"r2SCAN": 0.55, "HSE06": 0.68}, "raises_the_upper_ends_levels_against_the_lowers_by_eV": {"r2SCAN": 0.38}}, {"relaxed_in": "r2SCAN", "place": "the fifth atomic layer of Si", "sort": "in place of Si", "height_over_the_boundary_A": -8.7, "neighbours": "4 Si at 2.63 to 2.65 Å", "replaces_atom": 54, "counts_as_the_interface": false, "energy_eV": {"r2SCAN": 0.47}, "raises_the_upper_ends_levels_against_the_lowers_by_eV": {"r2SCAN": 0.31}}, {"relaxed_in": "r2SCAN", "place": "the third atomic layer of Si", "sort": "in place of Si", "height_over_the_boundary_A": -4.8, "neighbours": "4 Si at 2.63 to 2.65 Å", "replaces_atom": 86, "counts_as_the_interface": true, "energy_eV": {"r2SCAN": 0.33, "HSE06": 0.4}, "electron_barrier_shift_eV": {"r2SCAN": -0.3, "HSE06": -0.42}}, {"relaxed_in": "r2SCAN", "place": "the second atomic layer of Si", "sort": "in place of Si", "height_over_the_boundary_A": -2.9, "neighbours": "4 Si at 2.63 to 2.64 Å", "replaces_atom": 87, "counts_as_the_interface": true, "energy_eV": {"r2SCAN": 0.21}, "electron_barrier_shift_eV": {"r2SCAN": -0.26}}, {"relaxed_in": "r2SCAN", "place": "the second atomic layer of Si", "sort": "in place of Si", "height_over_the_boundary_A": -2.9, "neighbours": "4 Si at 2.63 to 2.70 Å", "replaces_atom": 88, "counts_as_the_interface": true, "energy_eV": {"r2SCAN": 0.04, "HSE06": 0.06}, "electron_barrier_shift_eV": {"r2SCAN": -0.18, "HSE06": -0.22}}, {"relaxed_in": "r2SCAN", "place": "the first atomic layer of Si", "sort": "in place of Si", "height_over_the_boundary_A": -1.2, "neighbours": "3 Si at 2.64 to 2.68 Å and 1 Ni at 2.65 Å", "replaces_atom": 90, "counts_as_the_interface": true, "energy_eV": {"r2SCAN": 0.0, "HSE06": 0.0}, "electron_barrier_shift_eV": {"r2SCAN": -0.09, "HSE06": -0.1}}, {"relaxed_in": "r2SCAN", "place": "the first atomic layer of NiSi₂", "sort": "in place of Si", "height_over_the_boundary_A": 0.5, "neighbours": "3 Ni at 2.60 to 2.75 Å and 3 Si at 2.70 to 2.93 Å", "replaces_atom": 91, "moved_off_that_site_A": 0.4, "counts_as_the_interface": true, "energy_eV": {"r2SCAN": 0.12}, "electron_barrier_shift_eV": {"r2SCAN": 0.02}}, {"relaxed_in": "r2SCAN", "place": "the interior of NiSi₂", "sort": "in place of Si", "height_over_the_boundary_A": 10.3, "neighbours": "4 Ni at 2.54 to 2.56 Å and 6 Si at 2.82 to 2.87 Å", "replaces_atom": 137, "counts_as_the_interface": false, "energy_eV": {"r2SCAN": 1.7, "HSE06": 1.51}}], "change_in_an_electrons_potential_energy": {"about": "In r²SCAN, with the dopant on that lowest site: the median over the other atoms in slices of 4 Å, against the deep atoms of Si.", "height_over_the_boundary_A": [-29, -25, -21, -17, -14, -10, -6, -2, 2, 6, 9, 13, 16], "eV": [0.0, 0.0, 0.0, 0.0, 0.0, -0.01, -0.02, -0.06, 0.08, 0.09, 0.09, 0.09, 0.09]}, "structures": {"about": "Cartesian positions in Å, both relaxed in r²SCAN. The doped one has the lowest site at the interface, and began from PET-MAD's relaxed structure. Atoms count from 1.", "cell": [[3.8496, 5.4442, 0.0], [-7.6993, 5.4442, 0.0], [0.0, 0.0, 60.1069]], "boundary_z": 37.58, "held_atoms": [1, 2, 3, 4, 13, 14, 15, 16, 25, 26, 27, 28, 37, 38, 39, 40, 41, 42, 142, 143, 144, 145, 146, 147, 160, 161, 162, 163, 164, 165, 178, 179, 180, 181, 182, 183], "clean": ["Si -1.930 8.170 7.656", "Si -3.856 4.066 7.655", "Si -3.855 5.438 9.564", "Si -1.930 6.798 9.565", "Si -1.926 8.160 11.488", "Si -3.850 4.078 11.488", "Si -3.847 5.438 13.412", "Si -1.922 6.801 13.412", "Si -1.918 8.161 15.338", "Si -3.843 4.079 15.338", "Si -3.839 5.440 17.263", "Si -1.914 6.802 17.264", "Si 1.919 2.726 7.656", "Si -3.855 9.510 7.656", "Si 3.844 5.438 9.565", "Si -5.780 6.798 9.564", "Si 1.924 2.716 11.488", "Si -3.850 9.522 11.488", "Si 3.852 5.438 13.412", "Si -5.771 6.801 13.412", "Si 1.932 2.717 15.338", "Si -3.843 9.523 15.338", "Si 3.860 5.440 17.263", "Si -5.764 6.802 17.264", "Si -1.930 2.726 7.655", "Si -0.006 4.066 7.656", "Si -0.006 5.438 9.565", "Si 1.919 6.797 9.564", "Si -1.926 2.715 11.487", "Si -0.001 4.077 11.488", "Si 0.003 5.438 13.412", "Si 1.928 6.801 13.412", "Si -1.918 2.717 15.337", "Si 0.007 4.079 15.338", "Si 0.011 5.440 17.263", "Si 1.936 6.802 17.263", "H -1.930 7.302 6.440", "H -3.857 4.933 6.439", "H -5.780 7.303 6.439", "H -3.855 10.377 6.439", "H -1.929 1.858 6.439", "H -0.006 4.934 6.439", "Si -1.910 8.162 19.189", "Si -3.835 4.080 19.189", "Si -3.831 5.441 21.114", "Si -1.906 6.803 21.115", "Si -1.902 8.164 23.040", "Si -3.827 4.082 23.039", "Si -3.823 5.442 24.963", "Si -1.898 6.805 24.966", "Si -1.895 8.165 26.892", "Si -3.819 4.083 26.888", "Si -3.815 5.444 28.812", "Si -1.890 6.806 28.819", "Si -1.886 8.167 30.746", "Si -3.811 4.084 30.735", "Si 1.939 2.718 19.189", "Si -3.835 9.525 19.189", "Si 3.868 5.441 21.114", "Si -5.756 6.803 21.115", "Si 1.947 2.720 23.040", "Si -3.827 9.526 23.039", "Si 3.876 5.442 24.964", "Si -5.748 6.805 24.966", "Si 1.955 2.721 26.892", "Si -3.819 9.527 26.888", "Si 3.884 5.444 28.812", "Si -5.740 6.806 28.819", "Si 1.963 2.723 30.746", "Si -3.811 9.528 30.735", "Si -1.910 2.718 19.189", "Si 0.015 4.080 19.189", "Si 0.019 5.441 21.114", "Si 1.944 6.803 21.115", "Si -1.902 2.720 23.040", "Si 0.023 4.082 23.039", "Si 0.026 5.442 24.964", "Si 1.951 6.805 24.966", "Si -1.895 2.721 26.892", "Si 0.030 4.083 26.888", "Si 0.034 5.444 28.812", "Si 1.959 6.806 28.819", "Si -1.886 2.723 30.746", "Si 0.039 4.084 30.735", "Si -3.807 5.452 32.651", "Si -1.882 6.806 32.673", "Si -1.878 8.170 34.596", "Si -3.802 4.075 34.555", "Si -3.806 5.462 36.470", "Si -1.880 6.888 36.571", "Si -3.816 4.119 38.434", "Ni -1.894 8.180 38.553", "Si -3.820 6.965 38.587", "Ni -3.821 5.501 40.384", "Si -5.748 4.171 40.319", "Si -5.744 6.857 40.415", "Ni -1.900 8.260 42.276", "Si -3.824 6.905 42.245", "Si -3.822 9.593 42.256", "Si 3.893 5.452 32.651", "Si -5.732 6.806 32.673", "Si 1.972 2.726 34.596", "Si -3.802 9.519 34.555", "Si 0.044 0.018 36.470", "Si -5.730 6.888 36.571", "Si -3.816 9.563 38.434", "Ni 1.956 2.736 38.553", "Si 0.030 1.521 38.587", "Ni 0.028 0.057 40.383", "Si 1.951 4.171 40.319", "Si -1.894 1.413 40.415", "Ni 1.950 2.816 42.276", "Si 0.026 1.461 42.245", "Si 0.027 4.149 42.256", "Si 0.043 5.452 32.651", "Si 1.968 6.806 32.673", "Si -1.878 2.726 34.596", "Si 0.047 4.075 34.555", "Si 0.044 5.462 36.470", "Si -1.880 1.443 36.571", "Si 0.034 4.119 38.434", "Ni -1.894 2.736 38.553", "Si 0.030 6.965 38.587", "Ni 0.028 5.501 40.384", "Si -1.898 4.171 40.319", "Si -1.894 6.857 40.415", "Ni -1.900 2.816 42.276", "Si 0.026 6.905 42.245", "Si -3.822 4.149 42.256", "Ni 0.026 5.546 44.134", "Si -1.899 4.193 44.146", "Si -1.896 6.887 44.160", "Ni -1.894 2.823 46.050", "Si 0.030 6.910 46.032", "Si -3.815 4.171 46.030", "Ni 0.039 5.539 47.912", "Si -1.888 4.186 47.941", "Si -1.884 6.889 47.935", "Ni -1.880 2.807 49.835", "Si 0.043 6.892 49.826", "Si -3.804 4.172 49.820", "Ni 0.048 5.527 51.719", "Si -1.877 4.179 51.719", "Si -1.877 6.875 51.719", "Ni -1.876 2.805 53.607", "Si 0.049 6.901 53.607", "Si -3.801 4.153 53.607", "Ni 0.026 0.102 44.134", "Si 1.950 4.193 44.146", "Si -1.896 1.443 44.160", "Ni 1.956 2.823 46.050", "Si 0.030 1.466 46.032", "Si 0.034 4.171 46.030", "Ni 0.039 0.095 47.912", "Si 1.962 4.186 47.941", "Si -1.884 1.445 47.935", "Ni 1.969 2.807 49.835", "Si 0.043 1.447 49.826", "Si 0.045 4.173 49.820", "Ni 0.048 0.083 51.719", "Si 1.972 4.179 51.719", "Si -1.877 1.431 51.719", "Ni 1.974 2.805 53.607", "Si 0.049 1.457 53.607", "Si 0.049 4.153 53.607", "Ni -3.823 5.546 44.134", "Si -5.749 4.193 44.146", "Si -5.745 6.887 44.160", "Ni -1.894 8.267 46.050", "Si -3.820 6.910 46.032", "Si -3.815 9.616 46.030", "Ni -3.811 5.539 47.912", "Si -5.737 4.186 47.941", "Si -5.733 6.889 47.935", "Ni -1.880 8.252 49.835", "Si -3.806 6.892 49.826", "Si -3.804 9.617 49.820", "Ni -3.802 5.527 51.719", "Si -5.727 4.179 51.719", "Si -5.727 6.875 51.719", "Ni -1.876 8.249 53.607", "Si -3.801 6.901 53.607", "Si -3.801 9.598 53.607"], "doped": ["Si -1.930 8.170 7.484", "Si -3.856 4.066 7.483", "Si -3.855 5.438 9.392", "Si -1.930 6.798 9.393", "Si -1.928 8.166 11.313", "Si -3.853 4.082 11.316", "Si -3.852 5.450 13.237", "Si -1.927 6.811 13.239", "Si -1.925 8.178 15.160", "Si -3.850 4.096 15.164", "Si -3.848 5.463 17.086", "Si -1.923 6.824 17.087", "Si 1.919 2.726 7.483", "Si -3.855 9.510 7.484", "Si 3.844 5.438 9.392", "Si -5.780 6.798 9.392", "Si 1.921 2.721 11.313", "Si -3.853 9.527 11.317", "Si 3.847 5.450 13.238", "Si -5.776 6.811 13.240", "Si 1.924 2.734 15.163", "Si -3.850 9.540 15.165", "Si 3.851 5.462 17.088", "Si -5.773 6.824 17.091", "Si -1.930 2.726 7.483", "Si -0.006 4.066 7.483", "Si -0.006 5.438 9.392", "Si 1.919 6.797 9.392", "Si -1.928 2.721 11.313", "Si -0.004 4.082 11.317", "Si -0.002 5.450 13.238", "Si 1.923 6.811 13.240", "Si -1.925 2.734 15.163", "Si 0.000 4.096 15.165", "Si 0.002 5.462 17.089", "Si 1.926 6.824 17.091", "H -1.930 7.302 6.267", "H -3.857 4.933 6.267", "H -5.780 7.303 6.267", "H -3.855 10.377 6.267", "H -1.929 1.858 6.267", "H -0.006 4.934 6.267", "Si -1.922 8.191 19.008", "Si -3.846 4.108 19.013", "Si -3.844 5.476 20.935", "Si -1.919 6.837 20.932", "Si -1.918 8.205 22.851", "Si -3.842 4.121 22.862", "Si -3.840 5.489 24.784", "Si -1.915 6.849 24.772", "Si -1.913 8.219 26.685", "Si -3.838 4.135 26.711", "Si -3.836 5.506 28.630", "Si -1.909 6.861 28.598", "Si -1.904 8.237 30.499", "Si -3.831 4.151 30.556", "Si 1.928 2.746 19.014", "Si -3.847 9.553 19.015", "Si 3.854 5.475 20.939", "Si -5.769 6.837 20.942", "Si 1.932 2.758 22.867", "Si -3.843 9.565 22.866", "Si 3.857 5.488 24.790", "Si -5.766 6.849 24.796", "Si 1.934 2.770 26.722", "Si -3.840 9.577 26.717", "Si 3.860 5.498 28.643", "Si -5.764 6.861 28.653", "Si 1.940 2.776 30.586", "Si -3.840 9.589 30.572", "Si -1.922 2.747 19.015", "Si 0.004 4.108 19.017", "Si 0.005 5.475 20.940", "Si 1.930 6.837 20.943", "Si -1.918 2.760 22.868", "Si 0.008 4.121 22.870", "Si 0.010 5.487 24.794", "Si 1.934 6.851 24.798", "Si -1.914 2.772 26.725", "Si 0.012 4.134 26.725", "Si 0.016 5.499 28.652", "Si 1.939 6.864 28.659", "Si -1.912 2.792 30.586", "Si 0.020 4.146 30.590", "Si -3.817 5.524 32.475", "Si -1.893 6.854 32.385", "Si -1.914 8.410 34.100", "Si -3.802 4.173 34.402", "Si -4.076 5.359 36.444", "Bi -1.907 6.922 36.276", "Si -3.837 4.105 38.433", "Ni -1.922 8.196 38.603", "Si -3.861 6.925 38.623", "Ni -3.838 5.462 40.404", "Si -5.771 4.161 40.342", "Si -5.755 6.845 40.394", "Ni -1.913 8.226 42.277", "Si -3.833 6.876 42.254", "Si -3.830 9.573 42.240", "Si 3.842 5.535 32.483", "Si -5.755 6.855 32.516", "Si 1.954 2.739 34.460", "Si -3.877 9.625 34.396", "Si 0.028 0.057 36.383", "Si -5.806 6.954 36.494", "Si -3.834 9.575 38.383", "Ni 1.940 2.728 38.518", "Si 0.019 1.499 38.561", "Ni 0.013 0.053 40.368", "Si 1.952 4.149 40.307", "Si -1.903 1.414 40.397", "Ni 1.948 2.788 42.263", "Si 0.019 1.443 42.240", "Si 0.025 4.124 42.259", "Si 0.033 5.504 32.524", "Si 1.932 6.898 32.529", "Si -1.896 2.774 34.496", "Si 0.048 4.117 34.450", "Si 0.266 5.370 36.453", "Si -1.839 1.511 36.507", "Si 0.030 4.111 38.433", "Ni -1.891 2.753 38.525", "Si 0.043 6.945 38.619", "Ni 0.031 5.473 40.395", "Si -1.902 4.153 40.331", "Si -1.910 6.823 40.414", "Ni -1.905 2.789 42.279", "Si 0.019 6.883 42.250", "Si -3.834 4.115 42.264", "Ni 0.022 5.522 44.138", "Si -1.903 4.171 44.146", "Si -1.903 6.862 44.166", "Ni -1.894 2.804 46.047", "Si 0.029 6.893 46.031", "Si -3.817 4.150 46.036", "Ni 0.040 5.528 47.912", "Si -1.887 4.174 47.937", "Si -1.885 6.876 47.940", "Ni -1.879 2.804 49.834", "Si 0.045 6.885 49.824", "Si -3.804 4.167 49.823", "Ni 0.048 5.527 51.719", "Si -1.877 4.179 51.719", "Si -1.877 6.875 51.719", "Ni -1.876 2.805 53.607", "Si 0.049 6.901 53.607", "Si -3.801 4.153 53.607", "Ni 0.024 0.077 44.124", "Si 1.947 4.171 44.137", "Si -1.900 1.419 44.161", "Ni 1.955 2.806 46.041", "Si 0.029 1.447 46.023", "Si 0.032 4.154 46.033", "Ni 0.039 0.083 47.907", "Si 1.961 4.174 47.935", "Si -1.883 1.433 47.937", "Ni 1.970 2.803 49.833", "Si 0.044 1.441 49.822", "Si 0.047 4.167 49.823", "Ni 0.048 0.083 51.719", "Si 1.972 4.179 51.719", "Si -1.877 1.431 51.719", "Ni 1.974 2.805 53.607", "Si 0.049 1.457 53.607", "Si 0.049 4.153 53.607", "Ni -3.828 5.516 44.142", "Si -5.755 4.166 44.146", "Si -5.746 6.864 44.155", "Ni -1.895 8.247 46.051", "Si -3.823 6.892 46.032", "Si -3.816 9.598 46.027", "Ni -3.812 5.526 47.913", "Si -5.738 4.173 47.939", "Si -5.733 6.878 47.934", "Ni -1.880 8.247 49.836", "Si -3.806 6.885 49.824", "Si -3.804 9.612 49.821", "Ni -3.802 5.527 51.719", "Si -5.727 4.179 51.719", "Si -5.727 6.875 51.719", "Ni -1.876 8.249 53.607", "Si -3.801 6.901 53.607", "Si -3.801 9.598 53.607"]}, "notes_on_the_results": {"warnings": ["On some of the other sites r²SCAN's Fermi level reaches a band edge, which limits their shifts."]}, "run_times": ["r²SCAN relaxation in our DFT code, 22 runs (183 atoms): 166 to 481 s each on 16 vCPUs (AMD EPYC).", "search of the dopant's sites with the learned potential PET-MAD (183 atoms): 898 s on 16 vCPUs (AMD EPYC).", "r²SCAN single point in our DFT code, 26 runs (183 atoms): 131 to 727 s each on 16 vCPUs (AMD EPYC, Intel Xeon).", "HSE06 single point in our DFT code, 12 runs (183 atoms): 299 to 445 s each on 32 vCPUs (AMD EPYC).", "r²SCAN relaxation in our DFT code, 5 runs (366 atoms): 145 to 329 s each on 32 vCPUs (AMD EPYC).", "r²SCAN single point in our DFT code, 4 runs (366 atoms): 187 to 599 s each on 32 vCPUs (AMD EPYC).", "r²SCAN band edges of a bulk crystal in our DFT code, 2 runs (2 atoms): 5 s each on 16 vCPUs (AMD EPYC).", "HSE06 band edges of a bulk crystal in our DFT code (2 atoms): 7 s on 16 vCPUs (AMD EPYC)."]}